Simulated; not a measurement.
{"formula": "Y3CrS6", "space_group": "Pnnm", "property": "lattice thermal conductivity", "of": {"temperature_K": 600}, "method": {"name": "the phonons' Boltzmann equation with three-phonon, four-phonon and isotope scattering but none by spins, and wave-like tunnelling between branches, on forces from r²SCAN", "program": "The DFT code, phono3py 4.13 and FourPhonon 1.3, with our own scripts for the force constants", "known_error": "In our test of r²SCAN near 300 K on 44 crystals that are bonded in three dimensions, it lay typically 13% above single crystals' measured values and 50% above polycrystals', and one in ten was off by a factor of 2. None of those was a metal or a magnet, or held hydrogen."}, "notes": ["The crystal is taken as perfectly ordered, and any mixing of its elements on one kind of site, as in a solid solution, would usually lower the conductivity, and greatly if their masses differ widely.", "The conductivity is a mean over directions, for the perfect lattice as it is at 0 K, whether or not that survives to this temperature.", "The force constants were fitted to the forces in 36 randomly displaced supercells, with Born charges found by perturbation theory with PBEsol+U, on the crystal as relaxed in that, with a U of 2.8 eV on Cr.", "The forces are those of the ferromagnetic state that was calculated, at 0 K. Heat that the spins carry is left out, and so is their scattering of phonons. That scattering would lower the lattice's part, above all where the spins are disordered. In our test at 300 K, MnF₂, MnO and MnTe, and NiO and Fe₂O₃ with a U, came out at 0.7 to 1.4 times their measured conductivities, but Cr₂O₃ at 3.4 times.", "The strongest bonds set the cubic forces' share, which says little of a loosely held atom.", "The carriers' medians are weighted by the heat that each mode carries, and that of the free path needn't be the product of the other two. These medians follow whichever modes still carry the heat, so more scattering can raise them.", "The carriers' speed along a direction is only its part that way, and the figures that name no direction are of the mean.", "Branches are counted from the lowest at each wavevector.", "The phonons' mesh has 117 wavevectors, and a listed mode's share of the heat is that of all its equivalent wavevectors together. The modes nearest Γ also stand for the longer waves that the mesh misses, so their shares, and those of the lowest frequencies, depend on the mesh.", "Tunnelling between branches is in the conductivity, and is left out of the shares of the heat and of the medians.", "An element's sites are numbered in the order in which the structure lists them.", "The heat capacity and the diffusivity too are the vibrations' alone.", "Wavevectors q are in the reciprocal axes of the conventional cell.", "The remaining notes are on the crystal's structure and ground state.", "r²SCAN can choose the wrong magnetic order, or give one to a crystal that really has none."], "caution": "The crystal's structure or ground state is in some doubt; see the notes after the results.", "structure": {"cell": {"a": 13.318, "b": 15.973, "c": 3.769}, "sites": [["Y", "4g", 0.2436, 0.099, 0], ["Y", "4g", 0.3178, 0.8527, 0], ["Y", "4g", 0.4514, 0.2792, 0], ["Cr", "2a", 0, 0, 0], ["Cr", "2c", 0, 0.5, 0], ["S", "4g", 0.1044, 0.2472, 0], ["S", "4g", 0.1194, 0.8917, 0], ["S", "4g", 0.1802, 0.4803, 0], ["S", "4g", 0.1879, 0.7104, 0], ["S", "4g", 0.4171, 0.5748, 0], ["S", "4g", 0.4792, 0.0975, 0]], "relaxed_in": "r²SCAN", "starting_structure": "a calculated one from the Materials Project"}, "values": {"conductivity_W_per_m_K": 1.6, "conductivity_by_axis_W_per_m_K": {"a": 0.97, "b": 1.2, "c": 2.7}, "isotopically_pure_conductivity_W_per_m_K": 1.6, "conductivity_in_100_nm_grains_W_per_m_K": 1.4, "conductivity_by_axis_within_one_100_nm_grain_W_per_m_K": {"a": 0.89, "b": 1.1, "c": 2.3}, "frequency_below_which_heat_is_carried_in_100_nm_grains_cm-1": {"50%": 77, "90%": 178}, "percent_of_heat_by_the_lowest_three_branches_in_100_nm_grains": 37, "lattice_thermal_diffusivity_mm2_per_s": 0.8, "isochoric_heat_capacity_MJ_per_m3_K": 2.02, "heat_carriers": {"median_free_path_nm": 7.7, "median_speed_km_per_s": 2.8, "median_lifetime_ps": 2.8, "percent_of_heat_capacity_that_carries_half_the_heat": 0.95}, "heat_carriers_along_the_best_direction": {"median_speed_km_per_s": 2.2, "median_lifetime_ps": 2.2, "percent_of_heat_capacity_that_carries_half_the_heat": 1.2}, "heat_carriers_along_the_worst_direction": {"median_speed_km_per_s": 2.1, "median_lifetime_ps": 3.6, "percent_of_heat_capacity_that_carries_half_the_heat": 0.23}, "frequency_below_which_heat_is_carried_cm-1": {"50%": 64, "90%": 170}, "percent_of_heat_by_frequency_cm-1": {"0 to 25": 4, "25 to 50": 34, "50 to 75": 18, "75 to 100": 10, "100 to 125": 8, "125 to 150": 11, "150 to 175": 6, "175 to 200": 3, "200 to 225": 1, "over 225": 4}, "percent_of_heat_by_branch": {"1": 15, "2": 16, "3": 13, "4": 3, "5": 6, "6": 2, "7 to 120": 45}, "modes_that_carry_the_most_heat": [{"branch": 3, "at": "q = (0, 0, 1/13)", "equivalent_wavevectors": 2, "frequency_cm-1": 44, "speed_km_per_s": 6.4, "lifetime_ps": 16, "percent_of_heat": 8.2}, {"branch": 2, "at": "q = (0, 1/3, 1/13)", "equivalent_wavevectors": 4, "frequency_cm-1": 33, "speed_km_per_s": 3.1, "lifetime_ps": 17, "percent_of_heat": 3.7}, {"branch": 5, "at": "q = (0, 1/3, 1/13)", "equivalent_wavevectors": 4, "frequency_cm-1": 61, "speed_km_per_s": 5.2, "lifetime_ps": 4.9, "percent_of_heat": 3.0}, {"branch": 1, "at": "q = (0, 1/3, 0)", "equivalent_wavevectors": 2, "frequency_cm-1": 22, "speed_km_per_s": 3.2, "lifetime_ps": 16, "percent_of_heat": 2.2}, {"branch": 2, "at": "q = (0, 1/3, 0)", "equivalent_wavevectors": 2, "frequency_cm-1": 26, "speed_km_per_s": 3.6, "lifetime_ps": 12, "percent_of_heat": 2.2}, {"branch": 1, "at": "q = (0, 0, 1/13)", "equivalent_wavevectors": 2, "frequency_cm-1": 24, "speed_km_per_s": 3.5, "lifetime_ps": 14, "percent_of_heat": 2.1}, {"branch": 1, "at": "q = (0, 1/3, 1/13)", "equivalent_wavevectors": 4, "frequency_cm-1": 32, "speed_km_per_s": 3.2, "lifetime_ps": 8.9, "percent_of_heat": 2.0}, {"branch": 3, "at": "q = (0, 1/3, 0)", "equivalent_wavevectors": 2, "frequency_cm-1": 38, "speed_km_per_s": 3.3, "lifetime_ps": 14, "percent_of_heat": 2.0}], "heat_capacity_weighted_anharmonic_linewidth_percent_of_frequency": 3.0, "cubic_forces_at_classical_thermal_displacements_percent_of_harmonic": 21, "four_phonon_percent_of_heat_carrying_phonons_scattering": 12, "tunnelling_percent_of_conductivity": 27}, "ground_state": {"method": "r²SCAN", "program": "dft", "energy_above_hull_meV_per_atom": 6, "magnetic_order": "ferromagnetic", "kind_of_order_is_decided_in_this_method": false}, "notes_on_the_results": {"notes": ["The conductivity would be 13% higher without four-phonon scattering, and 1% lower in the relaxation-time approximation.", "Our own correction for the longest sound waves, which phono3py's mesh samples poorly, gives 11% of the conductivity.", "The grains' walls are taken to scatter every phonon. The conductivity in grains includes 0.44 W/(m K) of tunnelling, which was calculated again with the walls' scattering added to the modes' widths. The values by axis within one grain include tunnelling.", "Tunnelling isn't calculated again for the mean values without four-phonon scattering and with one isotope of each element, but is held at 0.44 W/(m K).", "By the fitted force constants, the lowest optical mode at Γ is 54 cm⁻¹, moving the atoms mostly along b, with 60% of its kinetic energy on Y (38% on Y3 and 19% on Y1) and 32% on S (11% on S2); and the lowest mode of the waves that double the cell, at q = (0, 1/2, 0), is 33 cm⁻¹, moving the atoms mostly along a, with 55% of its kinetic energy on Y (21% on Y1 and 18% on Y3) and 36% on S. Under 40 cm⁻¹ the fit can be off by tens of cm⁻¹, and can hide a weak instability. A mode can be low because its atoms are heavy, so these shares needn't show which atom is held most loosely.", "A separate calculation of its harmonic spectrum, by frozen waves, found no imaginary mode at its own wavevectors.", "The remaining notes are on the crystal's structure and ground state.", "The magnetic order is undecided, since the lowest states are too close to rank with confidence.", "The gap depends on the order: in r²SCAN and on the same k-points, another state, with opposed spins and no net moment, has a gap that is 0.09 eV wider.", "Without a U, the gap in r²SCAN of a compound with moments on an open d shell can be several times too narrow."]}, "run_times": {"this_property": ["Drawing of randomly displaced supercells: 3 s on 4 vCPUs (Intel Xeon).", "r²SCAN single point, 40 runs (spin-polarised): from 51 s (120 atoms, 4 k-points) to 4.5 min (200 atoms, 2×2×2 k-mesh) on 16 vCPUs, summing to 64 min.", "PBEsol+U single point, 6 runs (40 atoms, 12 k-points, spin-polarised): 35 to 50 s each on 4 vCPUs (AMD EPYC), summing to 4.3 min.", "PBEsol+U single point, 2 runs (40 atoms, spin-polarised): 26 s (64 k-points) and 27 s (60 k-points) on 16 vCPUs (AMD EPYC).", "PBEsol+U search for the lowest filling of the orbitals (40 atoms, 4 k-points, spin-polarised, light settings): 44 s on 4 vCPUs (AMD EPYC).", "PBEsol+U relaxation (40 atoms, 28 k-points, spin-polarised, 6 steps): 45 s on 16 vCPUs (AMD EPYC).", "PBEsol+U single point with band energies, 2 runs (40 atoms, 60 k-points, spin-polarised): 23 s (bands at 4 k-points) and 78 s (bands at 64 k-points) on 16 vCPUs.", "PBEsol+U DFPT permittivity and Born charges with their ground state (40 atoms, 60 k-points, further k-points of its own for the field's response, spin-polarised): 10 min on 16 vCPUs (AMD EPYC).", "phono3py and FourPhonon, phonon Boltzmann transport with three-phonon scattering and randomly sampled four-phonon processes, after a fit of force constants to given forces (40 atoms, 117 three-phonon q-points): 11 min on 16 vCPUs (AMD EPYC).", "Together these used 24 vCPU-hours."]}}